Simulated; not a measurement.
{"series": "Capture at the (+1/0) level of Ca_Al in α-Al₂O₃, alone and with a neighbouring defect", "what_changes": "the neighbour", "about": "These values are gathered from the members' own records, and the series may have further members that aren't given here. A pair of members is compared in the methods that have both. The methods disagree on it if two put it in opposite orders, each by more than any stated margin, and it's otherwise too close to tell if one is within that margin. Signs are counted likewise. A percentage is null where the mean size is within the margin. Agreement between methods doesn't show that they're right.", "quantities": [{"quantity": "the level above the valence band, in eV", "methods_and_checks": ["DFT, in supercells of 120 to 224 sites, with the screened hybrid HSE06, r²SCAN with 1/ε∞ of exact exchange (DD-r²SCAN), the middle-range hybrid HISS and plain r²SCAN. Each has its own band edges and its own curves, along the line between the two charges' minima. A small v is a vacancy. HSE06's levels passed their lab check, missing 55 measured ones, mostly in Si, Ge and GaN, by 0.13 eV on average (10% of the gap), while HISS's and r²SCAN's failed it. HSE06's differences within a host missed by 0.14 eV, nearly their own mean size, its only three in oxides were about 0.4 eV too shallow, and no gate oxide or silicon nitride was checked."], "members": [{"member": "Ca_Al", "note": "Its own record has further notes.", "HSE06": 0.65, "DD-r²SCAN": 1.6, "HISS": 1.05, "r²SCAN": 0.08}, {"member": "Ca_Al–v_Al", "note": "Its own record has further notes. The search for starts, in HSE06 or r²SCAN, met a state well under its own lowest Ca_Al–v_Al(0), at this charge or another, in which the host had rearranged further or another defect had formed. That state wasn't taken as a start.", "HSE06": 1.29, "DD-r²SCAN": 2.35, "HISS": 1.8, "r²SCAN": 0.57}, {"member": "Ca_Al–v_O", "HSE06": 4.03, "DD-r²SCAN": 5.05, "HISS": 4.71, "r²SCAN": 3.19}, {"member": "C_O–Ca_Al", "note": "0 is never the stable charge. Its own record has further notes. In C_O–Ca_Al(+1), C has left its site.", "HSE06": 4.27, "DD-r²SCAN": 5.23, "HISS": 4.91, "r²SCAN": 3.27}, {"member": "Ca_Al–N_O", "note": "+1 is never the stable charge. Its own record has further notes. In Ca_Al–N_O(+1), N has left its site.", "HSE06": 1.5, "DD-r²SCAN": 2.54, "HISS": 2.05, "r²SCAN": 0.75}, {"member": "Ca_Al–F_O", "HSE06": 0.69, "DD-r²SCAN": 1.62, "HISS": 1.1}, {"member": "Ca_Al–Mg_Al", "note": "Its own record has further notes. The search for starts, in HSE06 or r²SCAN, met a state well under its own lowest Ca_Al–Mg_Al(+1), at this charge or another, in which the host had rearranged further or another defect had formed. That state wasn't taken as a start.", "HSE06": 0.63, "DD-r²SCAN": 1.59, "HISS": 1.04, "r²SCAN": 0.06}, {"member": "Ca_Al–Si_Al", "HSE06": 0.71, "DD-r²SCAN": 1.66, "HISS": 1.12}, {"member": "Ca_Al–Cl_O", "HSE06": 0.84, "DD-r²SCAN": 1.81, "HISS": 1.27, "r²SCAN": 0.23}, {"member": "Ca_Al–Ca_Al", "note": "Its own record has further notes. The search for starts, in HSE06 or r²SCAN, met a state well under its own lowest Ca_Al–Ca_Al(+1), at this charge or another, in which the host had rearranged further or another defect had formed. That state wasn't taken as a start.", "HSE06": 0.71, "DD-r²SCAN": 1.67, "HISS": 1.12}, {"member": "Ca_Al–Zn_Al", "note": "Its own record has further notes. The search for starts, in HSE06 or r²SCAN, met a state well under its own lowest Ca_Al–Zn_Al(+1), at this charge or another, in which the host had rearranged further or another defect had formed. That state wasn't taken as a start.", "HSE06": 0.89, "DD-r²SCAN": 1.95, "HISS": 1.42, "r²SCAN": 0.22}, {"member": "Ca_Al–Ga_Al", "note": "Its own record has further notes. The search for starts, in HSE06 or r²SCAN, met a state well under its own lowest Ca_Al–Ga_Al(+1), at this charge or another, in which the host had rearranged further or another defect had formed. That state wasn't taken as a start.", "HSE06": 0.63, "DD-r²SCAN": 1.6, "HISS": 1.06, "r²SCAN": 0.08}, {"member": "Ca_Al–Ge_Al", "HSE06": 0.7, "DD-r²SCAN": 1.65, "HISS": 1.11}, {"member": "Ca_Al–Y_Al", "note": "Its own record has further notes. The search for starts, in HSE06 or r²SCAN, met a state well under its own lowest Ca_Al–Y_Al(+1), at this charge or another, in which the host had rearranged further or another defect had formed. That state wasn't taken as a start.", "DD-r²SCAN": 1.51, "HISS": 0.96, "r²SCAN": 0.02}, {"member": "Ca_Al–Zr_Al", "HSE06": 0.69, "DD-r²SCAN": 1.63, "HISS": 1.09}, {"member": "Ca_Al–La_Al", "note": "Its own record has further notes. The search for starts, in HSE06 or r²SCAN, met a state well under its own lowest Ca_Al–La_Al(+1), at this charge or another, in which the host had rearranged further or another defect had formed. That state wasn't taken as a start.", "HSE06": 0.73, "DD-r²SCAN": 1.72, "HISS": 1.18}, {"member": "Ca_Al–Hf_Al", "HSE06": 0.69, "DD-r²SCAN": 1.64, "HISS": 1.1}]}, {"quantity": "the mean of the two charges' relaxation energies, in eV", "methods_and_checks": ["DFT, in supercells of 120 to 224 sites, with the screened hybrid HSE06, r²SCAN with 1/ε∞ of exact exchange (DD-r²SCAN), the middle-range hybrid HISS and plain r²SCAN. Each has its own band edges and its own curves, along the line between the two charges' minima. A small v is a vacancy. These missed their lab check: 20 in HSE06, mostly in GaN, were too large by 0.17 eV on average (53% of their mean), as an offset and not a factor, though changes within a host were good to 28%."], "members": [{"member": "Ca_Al", "note": "Its own record has further notes. HSE06's and r²SCAN's rest on an extended curve.", "HSE06": 1.33, "DD-r²SCAN": 1.67, "HISS": 1.65, "r²SCAN": 0.6}, {"member": "Ca_Al–v_Al", "note": "Its own record has further notes. r²SCAN's rests on an extended curve.", "HSE06": 1.19, "DD-r²SCAN": 1.49, "HISS": 1.48, "r²SCAN": 0.84}, {"member": "Ca_Al–v_O", "HSE06": 1.53, "DD-r²SCAN": 1.6, "HISS": 1.62, "r²SCAN": 1.5}, {"member": "C_O–Ca_Al", "note": "0 is never the stable charge. Its own record has further notes. In C_O–Ca_Al(+1), C has left its site.", "HSE06": 2.98, "DD-r²SCAN": 3.18, "HISS": 3.22, "r²SCAN": 2.86}, {"member": "Ca_Al–N_O", "note": "+1 is never the stable charge. Its own record has further notes. In Ca_Al–N_O(+1), N has left its site. r²SCAN's rests on an extended curve.", "HSE06": 2.01, "DD-r²SCAN": 2.22, "HISS": 2.21, "r²SCAN": 1.91}, {"member": "Ca_Al–F_O", "note": "HSE06's and r²SCAN's rest on an extended curve.", "HSE06": 1.43, "DD-r²SCAN": 1.68, "HISS": 1.67, "r²SCAN": 0.91}, {"member": "Ca_Al–Mg_Al", "note": "Its own record has further notes. HSE06's and r²SCAN's rest on an extended curve.", "HSE06": 1.41, "DD-r²SCAN": 1.67, "HISS": 1.65, "r²SCAN": 0.87}, {"member": "Ca_Al–Si_Al", "note": "HSE06's and r²SCAN's rest on an extended curve.", "HSE06": 1.46, "DD-r²SCAN": 1.71, "HISS": 1.71, "r²SCAN": 1.01}, {"member": "Ca_Al–Cl_O", "note": "HSE06's and r²SCAN's rest on an extended curve.", "HSE06": 1.52, "DD-r²SCAN": 1.75, "HISS": 1.74, "r²SCAN": 1.05}, {"member": "Ca_Al–Ca_Al", "note": "Its own record has further notes. HSE06's and r²SCAN's rest on an extended curve.", "HSE06": 1.43, "DD-r²SCAN": 1.69, "HISS": 1.67, "r²SCAN": 0.86}, {"member": "Ca_Al–Zn_Al", "note": "Its own record has further notes. HSE06's and r²SCAN's rest on an extended curve.", "HSE06": 1.58, "DD-r²SCAN": 1.81, "HISS": 1.79}, {"member": "Ca_Al–Ga_Al", "note": "Its own record has further notes. HSE06's and r²SCAN's rest on an extended curve.", "HSE06": 1.42, "DD-r²SCAN": 1.66, "HISS": 1.65, "r²SCAN": 0.63}, {"member": "Ca_Al–Ge_Al", "note": "HSE06's and r²SCAN's rest on an extended curve.", "HSE06": 1.46, "DD-r²SCAN": 1.7, "HISS": 1.7, "r²SCAN": 1.0}, {"member": "Ca_Al–Y_Al", "note": "Its own record has further notes. HSE06's and HISS's rest on an extended curve.", "HSE06": 1.33, "DD-r²SCAN": 1.67, "HISS": 1.71, "r²SCAN": 0.52}, {"member": "Ca_Al–Zr_Al", "note": "HSE06's and r²SCAN's rest on an extended curve.", "HSE06": 1.44, "DD-r²SCAN": 1.69, "HISS": 1.68, "r²SCAN": 0.99}, {"member": "Ca_Al–La_Al", "note": "Its own record has further notes.", "HSE06": 1.27, "DD-r²SCAN": 1.68, "HISS": 1.65, "r²SCAN": 0.55}, {"member": "Ca_Al–Hf_Al", "note": "HSE06's and r²SCAN's rest on an extended curve.", "HSE06": 1.45, "DD-r²SCAN": 1.69, "HISS": 1.69, "r²SCAN": 1.0}]}, {"quantity": "the classical barrier to capturing an electron, in eV, where the level is in the gap and the curves give one under 2.5", "methods_and_checks": ["DFT, in supercells of 120 to 224 sites, with the screened hybrid HSE06, r²SCAN with 1/ε∞ of exact exchange (DD-r²SCAN), the middle-range hybrid HISS and plain r²SCAN. Each has its own band edges and its own curves, along the line between the two charges' minima. A small v is a vacancy. These missed their lab check: half of 16 in HSE06 were 0.12 to 2.3 eV where the measured activation energy is under 0.09, so a high one doesn't show that the real capture is slow."], "members": [{"member": "Ca_Al", "note": "Its own record has further notes. HSE06's is over 2.5."}, {"member": "Ca_Al–v_Al", "note": "Its own record has further notes. HSE06's is over 2.5. In HSE06 the carrier moves to other atoms on the way to the conduction band, and the curves follow it."}, {"member": "Ca_Al–v_O", "note": "DD-r²SCAN's and r²SCAN's rest on an extended curve."}, {"member": "C_O–Ca_Al", "note": "0 is never the stable charge. Its own record has further notes. In C_O–Ca_Al(+1), C has left its site. In HSE06 and r²SCAN the carrier moves to other atoms on the way to the conduction band, and the curves follow it."}, {"member": "Ca_Al–N_O", "note": "+1 is never the stable charge. Its own record has further notes. In Ca_Al–N_O(+1), N has left its site. HSE06's is over 2.5."}, {"member": "Ca_Al–F_O", "note": "HSE06's is over 2.5."}, {"member": "Ca_Al–Mg_Al", "note": "Its own record has further notes. HSE06's is over 2.5."}, {"member": "Ca_Al–Si_Al", "note": "HSE06's is over 2.5."}, {"member": "Ca_Al–Cl_O", "note": "HSE06's is over 2.5."}, {"member": "Ca_Al–Ca_Al", "note": "Its own record has further notes. HSE06's is over 2.5."}, {"member": "Ca_Al–Zn_Al", "note": "Its own record has further notes. HSE06's is over 2.5."}, {"member": "Ca_Al–Ga_Al", "note": "Its own record has further notes. HSE06's is over 2.5."}, {"member": "Ca_Al–Ge_Al", "note": "HSE06's is over 2.5."}, {"member": "Ca_Al–Y_Al", "note": "Its own record has further notes. HSE06's is over 2.5."}, {"member": "Ca_Al–Zr_Al", "note": "HSE06's is over 2.5."}, {"member": "Ca_Al–La_Al", "note": "Its own record has further notes. HSE06's is over 2.5."}, {"member": "Ca_Al–Hf_Al", "note": "HSE06's is over 2.5."}]}, {"quantity": "the classical barrier to capturing a hole, in eV, where the level is in the gap and the curves give one under 2.5", "methods_and_checks": ["DFT, in supercells of 120 to 224 sites, with the screened hybrid HSE06, r²SCAN with 1/ε∞ of exact exchange (DD-r²SCAN), the middle-range hybrid HISS and plain r²SCAN. Each has its own band edges and its own curves, along the line between the two charges' minima. A small v is a vacancy. These missed their lab check: half of 16 in HSE06 were 0.12 to 2.3 eV where the measured activation energy is under 0.09, so a high one doesn't show that the real capture is slow."], "members": [{"member": "Ca_Al", "note": "Its own record has further notes. HSE06's, DD-r²SCAN's, HISS's and r²SCAN's rest on an extended curve.", "HSE06": 0.07, "DD-r²SCAN": 0.01, "HISS": 0.04}, {"member": "Ca_Al–v_Al", "note": "Its own record has further notes. HSE06's, DD-r²SCAN's, HISS's and r²SCAN's rest on an extended curve.", "HSE06": 0.0, "HISS": 0.02, "r²SCAN": 0.03}, {"member": "Ca_Al–v_O"}, {"member": "C_O–Ca_Al", "note": "0 is never the stable charge. Its own record has further notes. In C_O–Ca_Al(+1), C has left its site.", "HSE06": 0.5, "HISS": 0.87, "r²SCAN": 0.08}, {"member": "Ca_Al–N_O", "note": "+1 is never the stable charge. Its own record has further notes. In Ca_Al–N_O(+1), N has left its site. DD-r²SCAN's, HISS's and r²SCAN's rest on an extended curve.", "HSE06": 0.01, "HISS": 0.01}, {"member": "Ca_Al–F_O", "note": "HSE06's, DD-r²SCAN's, HISS's and r²SCAN's rest on an extended curve.", "HSE06": 0.06, "DD-r²SCAN": 0.0, "HISS": 0.03}, {"member": "Ca_Al–Mg_Al", "note": "Its own record has further notes. HSE06's, DD-r²SCAN's, HISS's and r²SCAN's rest on an extended curve.", "HSE06": 0.07, "DD-r²SCAN": 0.0, "HISS": 0.05}, {"member": "Ca_Al–Si_Al", "note": "HSE06's, DD-r²SCAN's, HISS's and r²SCAN's rest on an extended curve.", "HSE06": 0.07, "DD-r²SCAN": 0.01, "HISS": 0.04}, {"member": "Ca_Al–Cl_O", "note": "HSE06's, DD-r²SCAN's and r²SCAN's rest on an extended curve.", "HSE06": 0.05, "DD-r²SCAN": 0.02, "HISS": 0.02}, {"member": "Ca_Al–Ca_Al", "note": "Its own record has further notes. HSE06's, DD-r²SCAN's, HISS's and r²SCAN's rest on an extended curve.", "HSE06": 0.05, "DD-r²SCAN": 0.0, "HISS": 0.04}, {"member": "Ca_Al–Zn_Al", "note": "Its own record has further notes. HSE06's, DD-r²SCAN's and r²SCAN's rest on an extended curve.", "HSE06": 0.06, "DD-r²SCAN": 0.01, "HISS": 0.02}, {"member": "Ca_Al–Ga_Al", "note": "Its own record has further notes. HSE06's, DD-r²SCAN's, HISS's and r²SCAN's rest on an extended curve.", "DD-r²SCAN": 0.01, "HISS": 0.04}, {"member": "Ca_Al–Ge_Al", "note": "HSE06's, DD-r²SCAN's, HISS's and r²SCAN's rest on an extended curve.", "HSE06": 0.07, "DD-r²SCAN": 0.01, "HISS": 0.04}, {"member": "Ca_Al–Y_Al", "note": "Its own record has further notes. HSE06's, DD-r²SCAN's and HISS's rest on an extended curve.", "HSE06": 0.09, "DD-r²SCAN": 0.0, "HISS": 0.06}, {"member": "Ca_Al–Zr_Al", "note": "HSE06's, DD-r²SCAN's, HISS's and r²SCAN's rest on an extended curve.", "HSE06": 0.07, "DD-r²SCAN": 0.01, "HISS": 0.04}, {"member": "Ca_Al–La_Al", "note": "Its own record has further notes. HSE06's, DD-r²SCAN's and HISS's rest on an extended curve.", "HSE06": 0.07, "DD-r²SCAN": 0.01, "HISS": 0.02, "r²SCAN": 0.07}, {"member": "Ca_Al–Hf_Al", "note": "HSE06's, DD-r²SCAN's, HISS's and r²SCAN's rest on an extended curve.", "HSE06": 0.07, "DD-r²SCAN": 0.01, "HISS": 0.03}]}]}